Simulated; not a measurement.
{"material": "amorphous SiO₂/largely crystalline HfO₂ with an oxide layer of 50% Ta and 50% V", "family": "dipole layers between amorphous silica and largely crystalline hafnia", "design": {"dopant": "Ta", "codopant": "V", "share": 50}, "added_cations_1e14_per_cm2": {"Ta": 3.63, "V": 3.63}, "method": "Learned potentials made this structure. NEP89 quenched the two films, and PET-MAD relaxed them, and then, with every mass set to 25 u, melted the middle of the stack at 5000 K, held it at 3200 K for 4.5 ps, cooled it to 1400 K in 9 ps and then to 100 K, and relaxed it. r²SCAN at 500 eV (PAW, Γ point, dipole correction) then relaxed it for up to 12 steps, towards 0.12 eV/Å. Atoms tagged 0 stayed where the potentials put them, and those tagged 2 moved as one body. The undoped stacks' and crystalline oxides' values were calculated beforehand in the DFT code, with the same PAW files. A threshold shift is the vacuum step of a blank, which is the same stack with a layer of HfO₂, less this stack's.", "check_against_measurements": "This method missed its check: for six elements, differences between mean shifts were 0.32 V off, where 0.25 was allowed and predicting no change gives 0.44. That supports a large change's direction, and not its size. The other quantities are unchecked. No measured shift was compared for V.", "limits": "There is no silicon channel, gate metal or fixed charge, and the layer was put at the interface by hand. The potentials have no explicit long-range electrostatics. PET-MAD's energies favour large dipoles more than r²SCAN's do, so it probably exaggerates differences between layers. The slab's free faces can set its gap. The melt's height is fixed by an assumed volume for each oxide, which the added thickness mostly repeats.", "note": "This is one small glass. Its step scatters from glass to glass by 0.6 to 1.2 V, depending on the layer, so only the mean of many is a prediction. A state's shares are as the DFT code divides it among the atoms, and another division would give other shares.", "zero_of_the_shifts": "The blank only adds HfO₂ to HfO₂, which should shift nothing, yet its vacuum step lies 0.26 ± 0.05 V from that of the stack with no layer, for an unknown cause. So the zero of these shifts is unsure by about that much, and those from the blank were mostly more negative than the measured ones.", "threshold_shift_of_all_cells_V": {"mean": -0.324, "standard_error": 0.056, "cells": 124, "mean_from_the_stack_with_no_layer": -0.07}, "r2SCAN": {"vacuum_step_hafnia_less_silica_eV": -1.008, "slab_gap_eV": 2.057, "highest_filled_state_shares": {"O": 0.95, "Si": 0.0, "Hf": 0.05, "Ta": 0.0, "V": 0.0}, "lowest_empty_state_shares": {"O": 0.26, "Si": 0.0, "Hf": 0.02, "Ta": 0.02, "V": 0.71}, "threshold_shift_V": -0.614, "largest_force_left_eV_per_angstrom": 0.059, "dopants": {"Ta": {"effective_coordination_number": 4.79, "oxygen_bond_angstrom": 1.917, "share_of_its_oxygens_on_Si": 0.06, "share_of_its_oxygens_on_Hf": 0.5}, "V": {"effective_coordination_number": 3.91, "oxygen_bond_angstrom": 1.717, "share_of_its_oxygens_on_Si": 0.06, "share_of_its_oxygens_on_Hf": 0.56}}, "Si_O_Si_bridges": 47, "oxygens_on_one_Si": 2, "O_O_bonds": 0}, "structure_from_the_learned_potentials": {"cell_angstrom": [10.5, 10.5, 30.0], "elements": "O Si O Si O O O Si Si Si Si O O O O O O O Si O O O O O O O O Si Si O O O Si Si Si Si O O O O O Si O Si Si O O Si O O O Si Si Si O O Si O O O O O O O O O O Si Si O O Si O O O O Hf O Hf O Hf O O O O O O O Hf O O O O Hf O Hf Hf Hf Hf Hf O O O O O O O O Hf Hf O O O O O O O O Hf Hf O O Hf O Hf O O Hf O Hf O Hf O O Hf O Hf O Hf Hf O Hf O O O O O Ta O Ta O V O O O V V Ta O O O O O V O O O Ta O O O O", "tags": "1110001101110111100011001101110100101100111100011110000000010000010000011221121111111212211212212211222212111121112221121222222221121121221211221111111111111111111111111111", "positions_angstrom": [[5.379, 6.552, 11.52], [3.401, 2.336, 12.022], [6.433, 2.366, 9.992], [8.991, 2.382, 6.432], [5.299, 9.043, 7.331], [9.316, 6.219, 5.346], [2.353, 1.299, 12.73], [8.828, 0.925, 11.563], [4.609, 7.704, 7.914], [2.092, 4.967, 11.384], [6.289, 2.523, 11.612], [1.749, 0.143, 10.453], [9.418, 9.768, 7.694], [10.33, 1.377, 12.003], [6.978, 5.443, 9.669], [6.27, 0.982, 15.329], [4.418, 5.0, 9.69], [3.86, 3.095, 8.219], [1.38, 1.75, 6.791], [6.755, 5.609, 5.339], [2.974, 3.895, 12.265], [4.374, 7.802, 9.511], [10.026, 8.776, 5.345], [5.055, 3.831, 6.08], [0.969, 1.279, 16.136], [8.737, 1.135, 9.96], [8.08, 2.36, 7.786], [4.062, 7.384, 11.051], [9.685, 5.755, 11.693], [9.662, 7.323, 12.079], [10.437, 7.407, 7.544], [2.874, 3.322, 16.574], [5.292, 5.45, 6.012], [2.692, 6.386, 6.363], [2.706, 0.983, 9.473], [8.342, 5.941, 8.972], [6.092, 4.122, 11.757], [9.478, 5.564, 10.075], [0.071, 2.704, 6.704], [8.96, 0.892, 5.728], [1.944, 4.412, 9.849], [1.193, 0.456, 11.948], [0.614, 5.08, 12.031], [9.959, 8.801, 11.567], [9.948, 10.167, 6.195], [8.339, 5.241, 7.531], [8.464, 3.611, 5.513], [7.485, 1.558, 9.045], [8.702, 9.82, 11.835], [0.707, 9.461, 12.381], [4.953, 1.963, 12.377], [4.161, 2.634, 6.697], [5.199, 0.071, 7.846], [8.218, 5.172, 5.912], [0.951, 0.298, 6.193], [2.693, 2.35, 6.026], [10.4, 7.28, 5.913], [2.547, 5.174, 7.456], [3.906, 0.121, 8.824], [10.279, 8.703, 9.966], [8.208, 7.57, 8.813], [5.4, 6.366, 7.379], [3.919, 6.022, 5.329], [6.625, 0.3, 8.554], [1.715, 1.569, 8.354], [3.324, 2.118, 10.431], [4.995, 1.237, 6.72], [9.597, 8.398, 8.543], [3.162, 4.442, 8.784], [3.12, 7.67, 7.257], [1.366, 6.71, 5.511], [5.734, 5.239, 10.635], [5.901, 7.78, 17.189], [1.792, 9.692, 24.667], [1.793, 6.194, 24.671], [5.739, 3.393, 16.327], [4.468, 4.748, 20.619], [1.79, 2.692, 24.667], [7.803, 5.195, 18.797], [1.391, 7.654, 19.423], [1.199, 0.673, 20.161], [0.462, 7.893, 16.421], [3.128, 4.269, 19.144], [3.22, 7.967, 16.711], [1.99, 1.615, 18.445], [4.197, 4.444, 22.658], [7.611, 1.787, 12.237], [9.447, 4.45, 22.656], [2.943, 7.943, 24.243], [5.653, 9.571, 21.055], [8.239, 9.071, 19.576], [9.45, 7.942, 22.658], [3.744, 0.216, 16.701], [2.939, 0.942, 24.24], [6.718, 0.945, 22.854], [1.317, 5.476, 19.534], [0.357, 9.692, 23.138], [5.608, 6.194, 23.142], [3.015, 8.142, 20.753], [6.186, 8.168, 19.724], [9.444, 0.949, 22.655], [1.472, 4.444, 22.853], [9.483, 9.696, 24.606], [9.481, 2.696, 24.607], [9.728, 6.367, 18.631], [9.485, 6.194, 24.613], [5.184, 2.792, 21.043], [2.805, 6.062, 20.863], [5.775, 9.814, 16.529], [8.913, 2.124, 20.701], [6.722, 4.445, 22.852], [7.717, 9.807, 16.738], [0.475, 2.374, 21.015], [3.048, 10.336, 20.417], [4.193, 0.944, 22.657], [7.044, 6.194, 24.67], [4.234, 9.695, 24.615], [3.546, 6.929, 14.326], [5.088, 0.926, 20.227], [8.189, 0.944, 24.239], [2.566, 9.482, 14.368], [4.234, 6.191, 24.611], [8.193, 7.943, 24.242], [1.477, 7.943, 22.851], [2.94, 4.442, 24.241], [7.041, 2.696, 24.668], [6.724, 7.942, 22.853], [5.604, 2.695, 23.141], [7.043, 9.692, 24.668], [8.003, 0.206, 18.444], [7.712, 6.768, 20.022], [5.605, 9.693, 23.142], [8.208, 5.174, 16.787], [5.493, 6.369, 21.049], [0.354, 2.694, 23.138], [8.498, 3.805, 19.897], [8.191, 4.444, 24.241], [1.468, 0.943, 22.851], [10.137, 5.973, 16.637], [0.356, 6.195, 23.142], [7.207, 1.252, 20.084], [9.64, 7.754, 20.314], [4.199, 7.949, 22.66], [4.231, 2.693, 24.61], [5.78, 4.664, 18.89], [1.622, 6.022, 17.548], [0.102, 6.12, 21.053], [1.079, 3.08, 16.884], [8.514, 5.14, 12.66], [7.97, 5.243, 14.497], [2.736, 6.462, 11.303], [3.72, 8.566, 13.794], [9.748, 0.975, 19.276], [5.903, 10.12, 18.591], [6.3, 6.041, 14.753], [7.027, 2.373, 15.869], [1.762, 7.825, 17.478], [4.886, 6.869, 15.83], [5.176, 8.797, 14.837], [4.233, 7.94, 19.337], [0.321, 9.522, 20.968], [0.45, 3.875, 18.444], [3.893, 8.687, 12.007], [2.161, 0.456, 17.16], [4.304, 5.474, 16.797], [7.935, 3.33, 14.695], [9.288, 6.458, 14.871], [4.422, 3.678, 17.727], [0.244, 4.24, 15.727], [4.7, 2.031, 18.553], [7.922, 2.016, 17.245], [1.468, 9.675, 18.038]]}, "structure_after_r2SCAN": {"cell_angstrom": [10.5, 10.5, 30.0], "elements": "O Si O Si O O O Si Si Si Si O O O O O O O Si O O O O O O O O Si Si O O O Si Si Si Si O O O O O Si O Si Si O O Si O O O Si Si Si O O Si O O O O O O O O O O Si Si O O Si O O O O Hf O Hf O Hf O O O O O O O Hf O O O O Hf O Hf Hf Hf Hf Hf O O O O O O O O Hf Hf O O O O O O O O Hf Hf O O Hf O Hf O O Hf O Hf O Hf O O Hf O Hf O Hf Hf O Hf O O O O O Ta O Ta O V O O O V V Ta O O O O O V O O O Ta O O O O", "tags": "1110001101110111100011001101110100101100111100011110000000010000010000011221121111111212211212212211222212111121112221121222222221121121221211221111111111111111111111111111", "positions_angstrom": [[5.458, 6.543, 11.485], [3.407, 2.316, 12.028], [6.43, 2.353, 9.988], [8.991, 2.382, 6.432], [5.299, 9.043, 7.331], [9.316, 6.219, 5.346], [2.363, 1.275, 12.738], [8.838, 0.916, 11.561], [4.609, 7.704, 7.914], [2.162, 4.981, 11.39], [6.29, 2.5, 11.608], [1.764, 0.119, 10.459], [9.418, 9.768, 7.694], [10.344, 1.354, 11.996], [7.006, 5.394, 9.665], [6.945, 0.829, 15.234], [4.434, 4.993, 9.684], [3.86, 3.095, 8.219], [1.38, 1.75, 6.791], [6.755, 5.609, 5.339], [3.005, 3.882, 12.272], [4.391, 7.81, 9.51], [10.026, 8.776, 5.345], [5.055, 3.831, 6.08], [1.671, 1.13, 16.004], [8.74, 1.132, 9.96], [8.08, 2.36, 7.786], [4.142, 7.385, 11.055], [9.75, 5.749, 11.647], [9.635, 7.31, 12.053], [10.437, 7.407, 7.544], [3.639, 3.122, 16.434], [5.292, 5.45, 6.012], [2.692, 6.386, 6.363], [2.703, 0.976, 9.474], [8.342, 5.941, 8.972], [6.095, 4.096, 11.755], [9.521, 5.575, 10.034], [0.071, 2.704, 6.704], [8.96, 0.892, 5.728], [1.967, 4.424, 9.863], [1.206, 0.431, 11.953], [0.692, 5.138, 12.016], [9.968, 8.79, 11.567], [9.948, 10.167, 6.195], [8.339, 5.241, 7.531], [8.464, 3.611, 5.513], [7.49, 1.555, 9.044], [8.714, 9.811, 11.83], [0.724, 9.437, 12.393], [4.958, 1.928, 12.368], [4.161, 2.634, 6.697], [5.199, 0.071, 7.846], [8.218, 5.172, 5.912], [0.951, 0.298, 6.193], [2.693, 2.35, 6.026], [10.4, 7.28, 5.913], [2.547, 5.174, 7.456], [3.906, 0.121, 8.824], [10.288, 8.701, 9.963], [8.208, 7.57, 8.813], [5.4, 6.366, 7.379], [3.919, 6.022, 5.329], [6.625, 0.3, 8.554], [1.715, 1.569, 8.354], [3.31, 2.114, 10.436], [4.995, 1.237, 6.72], [9.597, 8.398, 8.543], [3.162, 4.442, 8.784], [3.12, 7.67, 7.257], [1.366, 6.71, 5.511], [5.758, 5.206, 10.625], [6.541, 7.626, 16.981], [2.513, 9.479, 24.565], [2.514, 5.981, 24.569], [6.503, 3.292, 16.205], [5.189, 4.539, 20.512], [2.511, 2.479, 24.565], [8.549, 4.98, 18.728], [2.1, 7.451, 19.324], [1.91, 0.427, 19.988], [1.104, 7.715, 16.315], [3.866, 4.059, 19.029], [3.858, 7.844, 16.701], [2.714, 1.411, 18.295], [4.918, 4.231, 22.555], [7.616, 1.772, 12.231], [10.167, 4.237, 22.554], [3.663, 7.73, 24.14], [6.389, 9.371, 20.956], [8.956, 8.818, 19.434], [10.171, 7.729, 22.556], [4.429, 0.037, 16.62], [3.66, 0.73, 24.138], [7.438, 0.732, 22.752], [2.039, 5.262, 19.416], [1.077, 9.479, 23.036], [6.328, 5.981, 23.04], [3.74, 7.932, 20.657], [6.913, 7.936, 19.695], [10.164, 0.736, 22.553], [2.193, 4.231, 22.751], [10.204, 9.483, 24.504], [10.202, 2.484, 24.505], [10.44, 6.145, 18.515], [10.206, 5.981, 24.511], [5.898, 2.579, 20.931], [3.528, 5.852, 20.746], [6.458, 9.624, 16.416], [9.646, 1.878, 20.594], [7.442, 4.232, 22.749], [8.402, 9.61, 16.598], [1.2, 2.115, 20.895], [3.764, 10.102, 20.29], [4.914, 0.731, 22.555], [7.765, 5.981, 24.568], [4.955, 9.482, 24.513], [4.002, 6.847, 14.296], [5.824, 0.729, 20.088], [8.909, 0.732, 24.137], [2.988, 9.401, 14.512], [4.955, 5.978, 24.508], [8.914, 7.73, 24.139], [2.198, 7.73, 22.749], [3.66, 4.229, 24.139], [7.761, 2.483, 24.566], [7.445, 7.73, 22.751], [6.324, 2.482, 23.039], [7.764, 9.48, 24.566], [8.706, -0.032, 18.328], [8.455, 6.526, 19.982], [6.326, 9.48, 23.04], [8.892, 4.986, 16.692], [6.216, 6.16, 20.949], [1.075, 2.481, 23.036], [9.24, 3.565, 19.784], [8.912, 4.232, 24.139], [2.189, 0.73, 22.748], [10.812, 5.801, 16.479], [1.077, 5.982, 23.039], [7.928, 1.021, 19.979], [10.368, 7.533, 20.222], [4.92, 7.736, 22.558], [4.951, 2.48, 24.508], [6.518, 4.472, 18.792], [2.299, 5.847, 17.426], [0.834, 5.904, 20.941], [1.84, 2.911, 16.758], [8.665, 5.012, 12.609], [8.498, 5.036, 14.516], [2.82, 6.468, 11.327], [4.112, 8.51, 13.821], [10.452, 0.736, 19.148], [6.612, 9.915, 18.475], [6.838, 5.881, 14.708], [7.748, 2.187, 15.779], [2.386, 7.644, 17.411], [5.433, 6.723, 15.719], [5.652, 8.721, 14.714], [4.981, 7.722, 19.263], [1.038, 9.301, 20.859], [1.209, 3.656, 18.345], [4.046, 8.678, 12.034], [2.83, 0.238, 17.015], [4.949, 5.33, 16.742], [8.693, 3.116, 14.619], [9.901, 6.198, 14.71], [5.165, 3.503, 17.605], [1.006, 4.096, 15.623], [5.455, 1.849, 18.419], [8.617, 1.804, 17.163], [2.093, 9.507, 17.97]]}, "run_times": ["melt and quench of 2 cells with the learned potential PET-MAD, 64 runs (172 atoms): 1,992 to 7,139 s each on 4 vCPUs (AMD EPYC, Intel Xeon).", "r²SCAN relaxation, 128 runs (172 atoms): 123 to 1,000 s each on 16 vCPUs (AMD EPYC, Intel Xeon).", "HSE06 single point, 4 runs (172 atoms): 624 to 1,039 s each on 16 vCPUs (AMD EPYC, Intel Xeon)."]}